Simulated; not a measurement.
{"formula": "PbSnTe2", "space_group": "R3m", "property": "point defect", "of": {"defect": "N on Te's site", "site": ["Te", "3a", 0, 0, 0.7713]}, "method": {"name": "HSE06 supercell at one k-point, with the atoms held where r²SCAN+rVV10 left them after a search in PBEsol, and corrected for its size", "program": "VASP 6.6.1, with our DFT code for the band gap and the permittivities, and pydefect 0.10.1 for the correction", "known_error": "Only two deep acceptors' levels were checked, which were 0.06 and 0.13 eV deeper than measured."}, "notes": ["Charges from +1 to −1 were calculated, in a supercell of 48 atoms whose images lie 12.2 Å apart. There, at one mean-value k-point, away from Γ, VASP relaxed eleven defect structures with PBEsol, and then, with r²SCAN+rVV10, the best at each charge that the defect held. A relaxation stops, often at its first step in the second functional, once it is predicted to gain under 4 meV more in the first or 8 meV in the second, and that gain is counted. One that runs out of steps may have up to 50 meV left. The size correction (after Kumagai and Oba) uses a static permittivity of 37 to 45 by axis. Of two sites it is on the one that is lowest at a charge of −1, by 0.51 eV in PBEsol. Its other charges were started only there, and on another site its levels may differ.", "Only the nearest neighbours are listed, so longer bonds may be left out.", "A shallow level's depth isn't the hybrid's own, since the model takes its mass and permittivity from the study in r²SCAN.", "The remaining notes are on the crystal's structure and ground state.", "Without spin–orbit coupling, the gap in r²SCAN+rVV10 of a compound of Pb, Bi or Po can be far wider than the real one, as it is in PbTe and Bi₂Te₃.", "With spin–orbit coupling a gap in r²SCAN+rVV10 is usually too narrow, so it needn't be nearer the real one than the gap without."], "caution": "Some of these results are doubtful; see the notes after them.", "structure": {"cell": {"a": 4.42, "c": 24.235}, "sites": [["Pb", "3a", 0, 0, 0], ["Sn", "3a", 0, 0, 0.172], ["Te", "3a", 0, 0, 0.5937], ["Te", "3a", 0, 0, 0.7713]], "relaxed_in": "r²SCAN+rVV10", "starting_structure": "a calculated one from the Alexandria database"}, "values": {"host_band_gap_eV": 0.53, "stable_charges": [0, -1], "transition_levels": [{"charges": "0/-1", "above_valence_band_eV": 0.0, "below_conduction_band_eV": 0.53, "kind": "shallow acceptor"}]}, "ground_state": {"method": "r²SCAN+rVV10", "program": "our DFT code", "energy_above_hull_meV_per_atom": 58, "magnetic_order": "none"}, "notes_on_the_results": {"notes": ["VASP then ran HSE06 on two of the defect's structures and on the perfect cell, with the atoms held. Those are the states that were stable in r²SCAN or might become so, and the hybrid hasn't tested any other charge. The valence-band top is the perfect cell's highest level, moved by r²SCAN's step from its k-point to the true top, and the gap of 0.5 eV is HSE06's by our DFT code. Spin–orbit coupling is left out, and may narrow that gap by up to about 1 eV.", "As the Fermi level rises through the gap, the defect's charge goes from 0 to −1. (0/−1) is shallow: no deeper state of its hole was found, and a hydrogen-like model with a calculated band mass of 0.59 free-electron masses binds it by under 0.01 eV. No positive state was found to be stable in the gap.", "Counting from the valence-band top, the study from r²SCAN+rVV10's energies, in the same gap, has (0/−1) shallow, under 0.01 eV from the valence-band top by a hydrogen-like model.", "At a charge of −1, it has 3 Sn at 2.12 Å, where Te had 3 Sn at 3.03 Å and 3 Pb at 3.60 Å (of which 3 Pb are now 4.27 to 4.41 Å away), and lies 0.9 Å off the site.", "In HSE06 some of the charge is in a band at a charge of 0, so that state is left out.", "These further numbers aren't settled. A state at a charge of 0 isn't counted, since some of the charge is in a band. If it is counted, then by HSE06's own states, at 0 and −1, (0/−1) lies 0.04 eV above the valence-band top. The energy of so spread a hole depends on the cell. At its one k-point, the perfect crystal's highest filled level lies 0.02 eV below the valence-band top, and the hole gains up to 0.08 eV by exchange with itself.", "The remaining notes are on the crystal's structure and ground state.", "Another structure of this formula, one from the Materials Project in space group R-3m, lies 53 meV per atom below the crystal."]}, "run_times": {"this_property": ["Our DFT code, r²SCAN single point, 2 runs (4 atoms): 5 s (75 k-points) and 8 s (338 k-points) on 4 vCPUs (AMD EPYC).", "Our DFT code, r²SCAN single point with band energies, 5 runs (4 atoms, 196 k-points): from 5 s (bands at 4 k-points) to 13 s (bands at 99 k-points) on 4 vCPUs (AMD EPYC), summing to 41 s.", "Our DFT code, HSE06 single point with band energies (4 atoms, 108 k-points, bands at 9 k-points): 86 s on 16 vCPUs (AMD EPYC).", "Our DFT code, r²SCAN DFPT Γ-point phonons, permittivity and Born charges with their ground state (4 atoms, 196 k-points, 784-point k-mesh for the density and further k-points of its own for the field's response): 44 s on 16 vCPUs (AMD EPYC).", "pydefect, finite-size charge corrections, 11 runs: 2 to 4 s each on 4 vCPUs, summing to 29 s.", "Its runs, timed or not, include those on the perfect crystal, and the semilocal search for the defect's structures."]}}